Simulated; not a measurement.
{"formula": "P", "space_group": "Cmce", "property": "point defect", "of": {"defect": "Si on P's site"}, "method": {"name": "HSE06 supercell at one k-point, with the atoms relaxed from where r²SCAN+rVV10 left them after a search in PBEsol, and corrected for its size, with r²SCAN+rVV10's changes of energy in a larger supercell of 96 atoms", "program": "VASP 6.6.1, with our DFT code for the band gap and the permittivities, our DFT code for the step to the valence-band top and the gap's change on relaxing, and pydefect 0.10.1 for the correction", "known_error": "Only two deep acceptors' levels were checked, which were 0.06 and 0.13 eV deeper than measured; those tests had no larger supercell, no relaxation in the hybrid and no host whose gap r²SCAN closes. Any check of this hybrid's levels against measurement, here or in the notes, used r²SCAN's step from the supercell's highest filled level to the valence-band top. None was repeated with the hybrid's own step, which is used here. That step is calculated in our DFT code, and is taken to be the same in VASP."}, "notes": ["A shallow level's depth isn't the hybrid's own, since the model takes its mass and permittivity from the study in r²SCAN."], "caution": "Some of these results are doubtful; see the notes after them.", "structure": {"cell": {"a": 3.302, "b": 10.695, "c": 4.467}, "sites": [["P", "8f", 0, 0.0991, 0.0851]], "relaxed_in": "r²SCAN+rVV10", "starting_structure": "a measured one from the Crystallography Open Database"}, "values": {"host_band_gap_eV": 0.53, "stable_charges": [0, -1], "transition_levels": [{"charges": "0/-1", "above_valence_band_eV": 0.02, "below_conduction_band_eV": 0.51, "kind": "shallow acceptor"}]}, "ground_state": {"method": "r²SCAN+rVV10", "program": "our DFT code", "energy_above_hull_meV_per_atom": 0, "magnetic_order": "none"}, "notes_on_the_results": {"notes": ["Charges from +1 to −1 were calculated, in a supercell of 48 atoms whose images lie 9.9 Å apart. There, at one mean-value k-point, away from Γ, VASP relaxed seven defect structures with PBEsol, and then, with r²SCAN+rVV10, the best at each charge that the defect held. A relaxation stops, often at its first step in the second functional, once it is predicted to gain under 4 meV more in the first or 8 meV in the second, and that gain is counted. One that runs out of steps may have up to 50 meV left. The size correction (after Kumagai and Oba) uses a static permittivity of 7.0 to 13.4 by axis, from our DFT code's perturbation theory with r²SCAN. That functional gives this crystal next to no gap, so the permittivity is a rough one, from a coarse k-mesh that avoids the points of high symmetry, and with the response to a field in HSE06.", "VASP then relaxed the perfect cell and three of the defect's structures in HSE06, on the same lattice but without dispersion forces. The perfect cell's atoms moved by up to 0.01 Å, which gained 0.04 eV, and the defect's structures were given the same moves beforehand. The valence-band top is the perfect cell's highest level, moved by HSE06's own step from its k-point to the true top. The gap of 0.53 eV is HSE06's by our DFT code on r²SCAN's structure, plus the 0.13 eV by which relaxing widened it in the crystal's own cell. The step from the perfect cell's highest filled level to the valence-band top is 0.75 eV, by two HSE06 runs in our DFT code: the relaxed perfect supercell at its one k-point, and the crystal's own cell on a k-mesh, with its atoms given that part of the supercell's moves which keeps the crystal's symmetry. Having only one k-point shifts that level, usually downwards through the exact exchange, and counting the step from it cancels that error.", "With r²SCAN+rVV10, VASP also relaxed the states that are stable or nearly so in a larger supercell, of 96 atoms whose images lie 13.3 Å apart, and corrected them likewise. That changed their energies by +0.03 eV at −1. HSE06 wasn't run in that cell, and its energies at those charges are given the same changes.", "As the Fermi level rises through the gap, the defect's charge goes from 0 to −1. (0/−1) is shallow: no deeper state of its hole was found, and a hydrogen-like model with a calculated band mass of 0.17 free-electron masses binds it by roughly 0.023 eV. No positive state was found to be stable in the gap (though the crossing (+1/−1) lies only 0.34 eV inside the valence band).", "Counting from the valence-band top, the study from r²SCAN+rVV10's energies, in HSE06's gap of 0.40 eV on r²SCAN's structure, has (0/−1) shallow, about 0.023 eV from the valence-band top by a hydrogen-like model.", "At a charge of −1, it has 3 P at 2.30 Å, where P had 3 P at 2.22 Å.", "The defect's own relaxation in HSE06 gained 0.03 eV at +1, 0.02 eV at 0 and 0.01 eV at −1.", "With so narrow a gap in r²SCAN the bands are far from parabolic, so the band mass is rough, and so is a shallow level's depth. Only the nearest neighbours are listed, so longer bonds may be left out.", "The remaining notes are on the crystal's structure and ground state.", "The ground state's bands, in r²SCAN+rVV10, touch or overlap only slightly, and that functional can close a real gap."]}, "run_times": {"this_property": ["Our DFT code, r²SCAN single point, 2 runs (4 atoms): 2 s (144 k-points) and 6 s (2,646 k-points) on 4 vCPUs (AMD EPYC).", "Our DFT code, r²SCAN single point with band energies, 3 runs (4 atoms): from 3 s (576 k-points, bands at 4 k-points) to 6 s (576 k-points, bands at 429 k-points) on 4 vCPUs (AMD EPYC), summing to 12 s.", "Our DFT code, r²SCAN single point with band energies (4 atoms, 576 k-points, bands at 1,475 k-points): 5 s on 16 vCPUs (AMD EPYC).", "Our DFT code, HSE06 single point with band energies, 2 runs (4 atoms, 300 k-points): 18 s (bands at 2 k-points) and 21 s (bands at 4 k-points) on 16 vCPUs (AMD EPYC).", "Our DFT code, r²SCAN DFPT permittivity and Born charges with their ground state, stopped by an error (4 atoms, 135 k-points): 3 s on 16 vCPUs (AMD EPYC).", "Our DFT code, HSE06 DFPT permittivity and Born charges with their ground state (4 atoms, 135 k-points): 2.9 min on 16 vCPUs (AMD EPYC).", "Our DFT code, r²SCAN DFPT Γ-point phonons with their ground state (4 atoms, 135 k-points): 45 s on 4 vCPUs (AMD EPYC).", "pydefect, finite-size charge corrections, 9 runs: 2 to 3 s each on 4 vCPUs (AMD EPYC), summing to 21 s.", "Our DFT code, HSE06 single point of the perfect supercell for the step to the valence-band top (48 atoms, 1 k-point): 11 s on 16 vCPUs (Intel Xeon).", "Our DFT code, HSE06 single point with band edges, on the relaxed atoms, for the step to the valence-band top (4 atoms, 240 k-points): 60 s on 16 vCPUs (Intel Xeon).", "Our DFT code, HSE06 single point with band edges for the step to the valence-band top (4 atoms, 240 k-points): 45 s on 16 vCPUs (Intel Xeon).", "Its runs, timed or not, include those on the perfect crystal, and the semilocal search for the defect's structures."]}}